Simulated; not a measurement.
{"formula": "Ag2Au6Sn", "space_group": "C2/m", "property": "Bader charges", "method": {"name": "r²SCAN, with Bader's analysis of the density", "program": "our DFT code", "known_error": "In our tests on over 100 crystals, our DFT code's and VASP's mean charges of an element differed by 0.01 e in the median, and by about 0.3 e at most, in perchlorates, where our DFT code's match a calculation with all the electrons."}, "notes": ["Sites are numbered by element in the order of the structure's list, and are given only where an element's atoms differ by 0.05 e or more.", "A Bader charge is not an oxidation state: in a salt it's usually smaller, and in an alloy it also counts how the atoms share the space.", "Our own script averages the atoms' charges, and gives any maximum of the density on a bond between two like atoms of a non-metal or metalloid to those atoms.", "Electrons between the atoms, as in an electride, count as an atom's unless the density has a maximum there.", "The values leave out spin–orbit coupling."], "structure": {"cell": {"a": 5.002, "b": 15.079, "c": 4.994, "beta": 119.03}, "sites": [["Ag", "4g", 0, 0.1692, 0], ["Au", "4i", 0.3319, 0, 0.1663], ["Au", "8j", 0.1659, 0.3316, 0.3338], ["Sn", "2c", 0, 0, 0.5]], "relaxed_in": "r²SCAN", "starting_structure": "a calculated one from the Alexandria database"}, "values": {"mean_charges_e": {"Ag": 0.26, "Au": -0.23, "Sn": 0.87}, "charges_of_unlike_sites_e": {"Au1": -0.3, "Au2": -0.2}, "mean_basin_volumes_Å3": {"Ag": 15.9, "Au": 19.3, "Sn": 16.9}}, "ground_state": {"method": "r²SCAN", "program": "our DFT code", "energy_above_hull_meV_per_atom": 54, "magnetic_order": "none"}, "notes_on_the_results": {"notes": ["The remaining notes are on the crystal's structure and ground state.", "Another structure of this formula, one from Alexandria in space group C2/m too but with its atoms arranged differently, lies 9 meV per atom below the crystal."]}, "run_times": {"this_property": ["Our DFT code, r²SCAN single point with Bader charges (9 atoms, 600 k-points): 20 s on 16 vCPUs (Intel Xeon)."]}}